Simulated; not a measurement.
{"formula": "LaSc(PO4)2", "space_group": "P-3m1", "property": "relaxed structure and formation energy", "method": {"name": "r²SCAN", "program": "dft", "known_error": "On oxides and halides in our tests, it missed measured formation enthalpies by 0.07 eV per atom and volumes by 1% on average. Its competing phases and elements may have used any of our builds. Put on one zero, their energies agreed within 0.13 meV per atom in nine of ten, but about one magnetic run in fifty ended in another state."}, "notes": ["A learned potential took the relaxation's first steps, and DFT finished it. No distortion of lower symmetry was looked for, except any that an order of spins or orbitals brings, so the crystal may be unstable against one.", "The hull is built from a list of measured and predicted phases of these elements, in the same method. Most of those were relaxed by a learned potential and then loosely by DFT, which in a few left the potential's cell as it was.", "In our tests the cohesive energies of 22 transition metals missed by 0.4 eV per atom on average, and a compound carries its elements' errors in proportion.", "A label such as O1 counts that element's sites, in the structure's order.", "Our list of phases has no other structure of this formula, so none was compared.", "The gap in r²SCAN is typically 20 to 30% too narrow, by our tests."], "structure": {"cell": {"a": 5.171, "c": 6.928}, "sites": [["La", "1a", 0, 0, 0], ["Sc", "1b", 0, 0, 0.5], ["P", "2d", "1/3", "2/3", 0.2259], ["O", "2d", "1/3", "2/3", 0.0059], ["O", "6i", 0.1715, 0.8285, 0.2994]], "relaxed_in": "r²SCAN", "before_relaxation": {"source": "a calculated one from the Alexandria database", "space_group": "P-3m1", "cell": {"a": 5.208, "c": 6.98}, "sites": [["La", "1a", 0, 0, 0], ["Sc", "1b", 0, 0, 0.5], ["P", "2d", "1/3", "2/3", 0.2252], ["O", "2d", "1/3", "2/3", 0.0055], ["O", "6i", 0.1713, 0.8287, 0.2991]]}}, "values": {"formation_energy_eV_per_atom": -3.169, "energy_above_hull_meV_per_atom": 62, "cohesive_energy_eV_per_atom": 6.29, "band_gap_eV": 4.45, "gap_is_direct": false, "least_direct_gap_eV": 4.47, "density_g_per_cm3": 3.87, "volume_Å3_per_atom": 13.37, "magnetic_order": "none", "dimensions_of_bonding": 3, "is_polar": false, "nearest_neighbours_Å": {"P–O": 1.52, "Sc–O": 2.07, "La–O": 2.58}, "neighbours": {"La": "12 O (6 at 2.58 and 6 at 2.99 Å)", "Sc": "6 O at 2.07 Å [ScO₆ octahedron, angles 80 to 100°]", "P": "4 O (1 at 1.52 and 3 at 1.54 Å)", "O1": "1 P at 1.52 Å and 3 La at 2.99 Å", "O2": "1 P at 1.54 Å, 1 Sc at 2.07 Å (P–O–Sc 157°) and 1 La at 2.58 Å"}, "shortest_distances_of_other_pairs_Å": {"La–Sc": 3.46}, "lowest_mixture_of_other_formulas": [{"formula": "LaPO4", "space_group": "P2_1/c", "share_of_atoms": 0.5, "formation_energy_eV_per_atom": -3.298, "structure_is_from": "the Materials Project"}, {"formula": "ScPO4", "space_group": "I4_1/amd", "share_of_atoms": 0.5, "formation_energy_eV_per_atom": -3.164, "structure_is_from": "the Materials Project"}], "energy_above_that_mixture_meV_per_atom": 62}, "notes_on_the_results": {"notes": ["Through its 12 O, La shares faces with 2 Sc, and edges with 6 La and 6 P. Through its 6 O, Sc shares faces with 2 La, and corners with 6 P. Through its 4 O, P shares edges with 3 La, and corners with 3 Sc.", "The formation energy is relative to double hcp La, hcp Sc (ferromagnetic in r²SCAN, unlike the real metal; the moments lower that metal by about 40 meV per Sc atom), black P (measured enthalpies usually start from red P or else from white P, which lies higher) and O₂ molecules.", "No moments survive from a start with parallel spins.", "The band gap is indirect, from Γ to A. The least direct gap lies at A."]}, "run_times": {"relaxation_and_ground_state": ["The learned potential PET-MAD, first guess at the structure, which DFT may not use (12 atoms): 22 s on 4 vCPUs (AMD EPYC).", "r²SCAN single point, 2 runs (12 atoms): 11 s (72 k-points, spin-polarised) and 13 s (288 k-points) on 4 vCPUs (AMD EPYC).", "r²SCAN relaxation (12 atoms, 72 k-points, 6 steps): 13 s on 4 vCPUs (AMD EPYC).", "r²SCAN single point with band energies, 2 runs (12 atoms, 72 k-points): 7 s (bands at 8 k-points) and 13 s (bands at 60 k-points) on 4 vCPUs (AMD EPYC).", "Together these used 5.3 vCPU-minutes."]}}